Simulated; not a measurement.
{"material": "amorphous Ti₀.₉Lu₀.₁O₁.₉₅ on monolayer MoSe₂", "family": "amorphous insulators on monolayer channels", "design": {"channel": "MoSe2", "host": "Ti", "guest": "Lu", "share": 0.1, "nitrogen": 0}, "what": "one cell of amorphous Ti₀.₉Lu₀.₁O₁.₉₅", "formula": "Lu4Ti32O70", "method": "Quenched from the melt with the learned potential PET-MAD, which also gave the vibrations, and relaxed with its cell in r²SCAN (our DFT code). The gap with vibrations is from one snapshot, so its difference from the gap at rest is noisy. A gap is at Γ. It passes over one filled level for every 20 anions, and up to as many empty ones that are spread over fewer than ten atoms. Our DFT code is version 0.2.0, and VASP is version 6.6.1, in our patched build r10. PET-MAD gives forces in two ways, as the gradient of its energy and by a quicker direct prediction, which needn't agree with it. This cell was quenched with the gradient, and the glasses in the method's own check against measurements with the direct forces. The optical permittivity is from r²SCAN in VASP.", "check_against_measurements": {"summary": "This method failed its check, against 20 barriers for holes by photoemission on MoS₂ and WS₂ of one or more layers. A change of insulator was 1.31 eV off (root mean square), where 0.5 was allowed and predicting no change gives 1.28. The values were 1.0 eV off, and the worst, one each of TiO₂ and ZnO, 2.5 eV. Three changes of channel on silica were 0.95 eV off, against 0.57. Six conduction edges by internal photoemission were from 0.4 eV too low to 1.4 eV too high. These figures are from before hydrogen was tethered to the anions in the melt. The channel's gap, which the barrier for electrons subtracts, is unchecked, as are the density, the permittivity and the bonds.", "properties": {}}, "caveats": ["By our own rule, a cell is partly crystallised if its cations' strongest Bragg peak is over half a perfect crystal's. Glassy ones have 0.15 to 0.4 of it, and some lie between.", "The hybrid's gaps of these glasses can miss those of real films by about 2 eV either way. Silica's is 9.9 eV against a measured 8.9 (Afanas'ev and Stesmans, 2000)."], "quench_ps": 14.1, "partly_crystallised": false, "density_g_cm3": 3.777, "optical_permittivity_zz": 4.401, "gap_ev": {"r2scan": 3.302, "hse06": 4.499, "dielectric_dependent_pbe0": 5.048, "dielectric_dependent_pbe0_with_vibrations": 4.685}, "cations": {"Lu": {"anions_around": 6.5, "median_bond_angstrom": 2.197}, "Ti": {"anions_around": 5.344, "median_bond_angstrom": 1.921}}, "largest_force_left_ev_angstrom": 0.039, "structure_from_learned_potential": {"lattice_angstrom": [[11.363, 0.0, 0.0], [0.0, 11.363, 0.0], [0.0, 0.0, 11.363]], "sites_fractional": [["O", 0.1757, 0.1904, 0.3791], ["O", 0.1994, 0.5254, 0.7579], ["O", 0.3295, 0.1089, 0.9958], ["O", 0.7881, 0.6466, 0.0024], ["O", 0.9858, 0.3237, 0.281], ["O", 0.5296, 0.9169, 0.5388], ["Ti", 0.4813, 0.9869, 0.3804], ["Ti", 0.4575, 0.8356, 0.1721], ["Ti", 0.6461, 0.0222, 0.5912], ["O", 0.8681, 0.3019, 0.7061], ["Ti", 0.3905, 0.5864, 0.0042], ["O", 0.5248, 0.2332, 0.101], ["O", 0.998, 0.8262, 0.4721], ["Ti", 0.1647, 0.1969, 0.9594], ["Ti", 0.9749, 0.9762, 0.5527], ["O", 0.9914, 0.9723, 0.1569], ["Ti", 0.2878, 0.9504, 0.9309], ["O", 0.4162, 0.5996, 0.4749], ["O", 0.9406, 0.8739, 0.6756], ["O", 0.9392, 0.6472, 0.7751], ["Ti", 0.7813, 0.6296, 0.4112], ["Ti", 0.5174, 0.4189, 0.143], ["Ti", 0.6392, 0.7031, 0.0133], ["O", 0.041, 0.7631, 0.0088], ["O", 0.5833, 0.1665, 0.6415], ["O", 0.3768, 0.4401, 0.0615], ["Ti", 0.8781, 0.2714, 0.869], ["O", 0.6683, 0.8448, 0.9251], ["O", 0.6717, 0.3068, 0.9198], ["O", 0.0241, 0.2235, 0.881], ["Lu", 0.8037, 0.357, 0.3084], ["O", 0.5528, 0.5649, 0.0751], ["O", 0.3442, 0.0369, 0.4266], ["O", 0.8224, 0.2315, 0.4521], ["Ti", 0.6983, 0.2472, 0.0673], ["O", 0.3552, 0.9545, 0.7747], ["Ti", 0.2183, 0.1081, 0.5067], ["O", 0.2082, 0.8904, 0.078], ["O", 0.0157, 0.3837, 0.5174], ["Lu", 0.2487, 0.5932, 0.5805], ["O", 0.878, 0.9707, 0.9677], ["O", 0.0348, 0.1344, 0.5787], ["O", 0.1524, 0.2444, 0.1076], ["Ti", 0.4765, 0.0848, 0.0533], ["Ti", 0.3092, 0.411, 0.7827], ["Ti", 0.9732, 0.7296, 0.6137], ["Lu", 0.5181, 0.8529, 0.8035], ["O", 0.4713, 0.0062, 0.2067], ["O", 0.4816, 0.458, 0.2855], ["O", 0.1326, 0.0296, 0.9257], ["Ti", 0.442, 0.2833, 0.6062], ["O", 0.8422, 0.7495, 0.3183], ["Ti", 0.2407, 0.8631, 0.6828], ["Ti", 0.1805, 0.7394, 0.1188], ["O", 0.4166, 0.521, 0.8411], ["O", 0.4662, 0.3009, 0.7741], ["O", 0.1762, 0.4414, 0.3129], ["O", 0.3274, 0.4081, 0.6204], ["O", 0.2112, 0.8225, 0.8497], ["O", 0.0917, 0.6045, 0.4858], ["O", 0.5407, 0.7118, 0.6714], ["O", 0.5528, 0.4705, 0.6191], ["Ti", 0.0421, 0.4857, 0.3952], ["Ti", 0.0363, 0.923, 0.012], ["O", 0.6896, 0.4783, 0.406], ["O", 0.6646, 0.9517, 0.7336], ["O", 0.4531, 0.8283, 0.3439], ["O", 0.1313, 0.7302, 0.6696], ["O", 0.5019, 0.6977, 0.9134], ["O", 0.4327, 0.9099, 0.0056], ["Ti", 0.8341, 0.5671, 0.8704], ["Ti", 0.5976, 0.2076, 0.8076], ["O", 0.8948, 0.5259, 0.3372], ["O", 0.6279, 0.0663, 0.4116], ["O", 0.5462, 0.0817, 0.8899], ["O", 0.8954, 0.4289, 0.9123], ["O", 0.2429, 0.3004, 0.8718], ["O", 0.6833, 0.0582, 0.0522], ["Ti", 0.8373, 0.0494, 0.1282], ["O", 0.1616, 0.963, 0.5811], ["O", 0.8045, 0.0191, 0.5466], ["Ti", 0.7301, 0.9962, 0.8967], ["O", 0.7801, 0.1728, 0.2359], ["Ti", 0.135, 0.2939, 0.2617], ["O", 0.4958, 0.3172, 0.4611], ["O", 0.6273, 0.6917, 0.4419], ["O", 0.601, 0.7845, 0.1484], ["O", 0.0846, 0.7629, 0.2453], ["O", 0.8531, 0.2063, 0.0357], ["Ti", 0.7915, 0.077, 0.3768], ["Ti", 0.5327, 0.4737, 0.4439], ["Ti", 0.5493, 0.567, 0.7422], ["Ti", 0.4941, 0.743, 0.5013], ["O", 0.3172, 0.1811, 0.6033], ["Lu", 0.113, 0.6623, 0.8526], ["O", 0.6914, 0.5511, 0.806], ["O", 0.7625, 0.1364, 0.8191], ["O", 0.6899, 0.3805, 0.1562], ["O", 0.9534, 0.0145, 0.3869], ["O", 0.7948, 0.9577, 0.2538], ["O", 0.8455, 0.6488, 0.5511], ["Ti", 0.9575, 0.8544, 0.3089], ["O", 0.2237, 0.6173, 0.0025], ["Ti", 0.933, 0.2614, 0.5698], ["O", 0.3366, 0.7722, 0.599], ["O", 0.3539, 0.7141, 0.1416]]}, "structure_after_r2scan": {"lattice_angstrom": [[11.347, 0.23, 0.145], [0.23, 11.659, 0.101], [0.145, 0.101, 11.144]], "sites_fractional": [["O", 0.17, 0.1959, 0.3735], ["O", 0.2202, 0.5413, 0.763], ["O", 0.3298, 0.1086, 0.9895], ["O", 0.8022, 0.6405, 0.0233], ["O", 0.9778, 0.315, 0.2614], ["O", 0.5253, 0.9161, 0.538], ["Ti", 0.479, 0.9852, 0.3783], ["Ti", 0.4588, 0.8333, 0.1703], ["Ti", 0.6416, 0.0131, 0.5864], ["O", 0.8485, 0.297, 0.7028], ["Ti", 0.3975, 0.59, 0.01], ["O", 0.5245, 0.221, 0.0998], ["O", 0.9989, 0.8262, 0.4728], ["Ti", 0.1651, 0.2061, 0.9501], ["Ti", 0.9712, 0.9721, 0.5514], ["O", 0.9917, 0.9643, 0.145], ["Ti", 0.282, 0.9589, 0.9332], ["O", 0.4259, 0.6042, 0.4796], ["O", 0.9354, 0.8697, 0.677], ["O", 0.9476, 0.6397, 0.7838], ["Ti", 0.7834, 0.636, 0.4109], ["Ti", 0.5177, 0.4237, 0.1526], ["Ti", 0.6486, 0.6933, 0.0089], ["O", 0.0432, 0.76, 0.0196], ["O", 0.5731, 0.1496, 0.6398], ["O", 0.379, 0.4463, 0.0733], ["Ti", 0.8719, 0.2686, 0.8667], ["O", 0.6744, 0.8351, 0.9271], ["O", 0.6731, 0.2928, 0.9161], ["O", 0.0251, 0.2342, 0.8702], ["Lu", 0.8024, 0.3605, 0.3054], ["O", 0.5575, 0.5632, 0.0816], ["O", 0.3417, 0.0426, 0.4246], ["O", 0.8162, 0.2291, 0.4455], ["Ti", 0.6926, 0.2362, 0.072], ["O", 0.3486, 0.9417, 0.7751], ["Ti", 0.2081, 0.1118, 0.5028], ["O", 0.2101, 0.8883, 0.0749], ["O", 0.0036, 0.376, 0.5142], ["Lu", 0.2548, 0.6008, 0.5802], ["O", 0.8832, 0.9611, 0.9531], ["O", 0.0243, 0.1302, 0.5744], ["O", 0.1584, 0.2589, 0.0973], ["Ti", 0.4772, 0.0792, 0.0499], ["Ti", 0.3238, 0.4181, 0.7846], ["Ti", 0.9741, 0.7286, 0.6126], ["Lu", 0.5177, 0.8557, 0.8123], ["O", 0.4728, 0.0014, 0.2032], ["O", 0.4833, 0.4559, 0.2995], ["O", 0.1319, 0.045, 0.9337], ["Ti", 0.4336, 0.2699, 0.6079], ["O", 0.8492, 0.7508, 0.3182], ["Ti", 0.2318, 0.8662, 0.6803], ["Ti", 0.1852, 0.7422, 0.1234], ["O", 0.433, 0.5147, 0.8513], ["O", 0.4716, 0.2977, 0.7674], ["O", 0.1618, 0.4436, 0.3112], ["O", 0.3383, 0.4115, 0.6185], ["O", 0.172, 0.8512, 0.8507], ["O", 0.0866, 0.6009, 0.5021], ["O", 0.5332, 0.7216, 0.6765], ["O", 0.5755, 0.4937, 0.6317], ["Ti", 0.0369, 0.4907, 0.4066], ["Ti", 0.0413, 0.9166, 0.9948], ["O", 0.6927, 0.4882, 0.4069], ["O", 0.667, 0.9398, 0.7299], ["O", 0.4499, 0.8311, 0.3455], ["O", 0.1326, 0.7347, 0.6706], ["O", 0.4973, 0.6996, 0.9169], ["O", 0.4321, 0.911, 0.0039], ["Ti", 0.8422, 0.5665, 0.8845], ["Ti", 0.6043, 0.197, 0.8035], ["O", 0.8963, 0.5248, 0.3349], ["O", 0.6251, 0.0607, 0.406], ["O", 0.5477, 0.0734, 0.8838], ["O", 0.8795, 0.4195, 0.915], ["O", 0.2466, 0.3066, 0.8593], ["O", 0.6858, 0.0462, 0.0469], ["Ti", 0.8388, 0.042, 0.1173], ["O", 0.1569, 0.965, 0.5769], ["O", 0.8019, 0.0168, 0.5419], ["Ti", 0.7326, 0.984, 0.8883], ["O", 0.7762, 0.1681, 0.2273], ["Ti", 0.1287, 0.3005, 0.2544], ["O", 0.5167, 0.322, 0.4812], ["O", 0.6331, 0.7042, 0.444], ["O", 0.6004, 0.7747, 0.1462], ["O", 0.0922, 0.7671, 0.2547], ["O", 0.8511, 0.1898, 0.0248], ["Ti", 0.7894, 0.0763, 0.3713], ["Ti", 0.5407, 0.4767, 0.4604], ["Ti", 0.5552, 0.5832, 0.7552], ["Ti", 0.4932, 0.7483, 0.5033], ["O", 0.2997, 0.185, 0.6008], ["Lu", 0.1167, 0.6724, 0.8564], ["O", 0.6913, 0.5884, 0.8388], ["O", 0.7615, 0.1225, 0.8083], ["O", 0.6854, 0.3703, 0.1542], ["O", 0.9557, 0.0122, 0.382], ["O", 0.7982, 0.9574, 0.2538], ["O", 0.8476, 0.6523, 0.5528], ["Ti", 0.9578, 0.8578, 0.3049], ["O", 0.2335, 0.627, 0.002], ["Ti", 0.9214, 0.256, 0.5656], ["O", 0.3306, 0.7771, 0.5902], ["O", 0.3575, 0.7153, 0.1469]]}, "run_times": ["r²SCAN and HSE06 on the channel in our DFT code, 2 runs (3 to 12 atoms): 10 to 58 s each on 16 vCPUs (AMD EPYC).", "melt and quench of the film with PET-MAD, 16 runs (133 atoms): 1,618 to 2,297 s each on 4 vCPUs (AMD EPYC).", "relaxation of the sheet on the film with PET-MAD and D3, 16 runs (169 atoms): 446 to 857 s each on 4 vCPUs (AMD EPYC).", "r²SCAN+rVV10 relaxation of the stack in our DFT code, 15 runs (169 atoms): 89 to 250 s each on 16 vCPUs (AMD EPYC).", "melt, quench and vibrations of the glass with PET-MAD, on its energy's gradient, 6 runs (106 atoms): 4,330 to 4,583 s each on 4 vCPUs (AMD EPYC).", "r²SCAN relaxation of the glass in our DFT code, 6 runs (106 atoms): 146 to 385 s each on 16 vCPUs (AMD EPYC).", "levels of the glass in our DFT code, once with HSE06 and twice with dielectric-dependent PBE0, 6 runs (106 atoms): 308 to 841 s each on 16 vCPUs (AMD EPYC).", "r²SCAN+rVV10 relaxation of the stack in our DFT code, with no result as it stopped with an error, 2 runs: 233 to 266 s each on 16 vCPUs (AMD EPYC, Intel Xeon)."]}